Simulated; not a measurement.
{"formula": "K2P3", "space_group": "Fddd", "property": "infrared spectrum", "method": {"name": "r²SCAN+rVV10, from the harmonic vibrations at Γ and the Born charges, with the response to a field in r²SCAN", "program": "dft", "known_error": "In our tests of r²SCAN on 200 measured infrared and Raman lines of 41 crystals, half of the frequencies were within 1.6% and nine in ten within 7%, soft ones worst, but no intensity was compared with a measurement."}, "notes": ["By symmetry, the optical modes are 6Ag + 7B1g + 8B2g + 9B3g, seen in Raman spectra alone; 6B1u + 7B2u + 8B3u, seen in infrared spectra alone; and 6Au, seen in neither.", "Only a few kinds of bond are examined in naming a mode's motion, so it may also stretch others.", "The lines are at their harmonic, transverse frequencies. Stability away from Γ wasn't calculated. Intensities are areas, averaged over directions and for a mole of the formula as it's written. A relative one has the largest as 100, and is null where symmetry forbids the line. Brackets give the direction of the field that is absorbed. Only the main shares of the kinetic energy are given.", "The remaining notes are on the crystal's structure and ground state.", "The gap in r²SCAN+rVV10 is typically 20 to 30% too narrow, by our tests."], "values": {"infrared_active_lines": 21, "strongest_line_cm-1": 172, "its_intensity_km_per_mol": 118, "total_intensity_km_per_mol": 507, "highest_polar_longitudinal_frequency_cm-1": 517, "lines": [{"frequency_cm-1": 59, "symmetry": "B3g", "relative_intensity": null, "raman_active": true, "kinetic_energy": "P 80%, K 20%", "motion": "bends P₆ groups"}, {"frequency_cm-1": 66, "symmetry": "B3u (∥ a)", "relative_intensity": 3, "raman_active": false, "kinetic_energy": "P 86%", "motion": "bends P₆ groups"}, {"frequency_cm-1": 69, "symmetry": "B3g", "relative_intensity": null, "raman_active": true, "kinetic_energy": "P 72%, K 28%"}, {"frequency_cm-1": 74, "symmetry": "B1g", "relative_intensity": null, "raman_active": true, "kinetic_energy": "P 100%", "motion": "turns P₆ groups"}, {"frequency_cm-1": 75, "symmetry": "B1u (∥ c)", "relative_intensity": 0, "raman_active": false, "kinetic_energy": "P 100%", "motion": "turns P₆ groups"}, {"frequency_cm-1": 75, "symmetry": "B2g", "relative_intensity": null, "raman_active": true, "kinetic_energy": "P 61%, K 39%", "motion": "shifts P₆ groups"}, {"frequency_cm-1": 77, "symmetry": "B3u (∥ a)", "relative_intensity": 2, "raman_active": false, "kinetic_energy": "K 89%"}, {"frequency_cm-1": 80, "symmetry": "B2u (∥ b)", "relative_intensity": 4, "raman_active": false, "kinetic_energy": "K 90%"}, {"frequency_cm-1": 88, "symmetry": "B2u (∥ b)", "relative_intensity": 8, "raman_active": false, "kinetic_energy": "K 64%, P 36%"}, {"frequency_cm-1": 90, "symmetry": "B3g", "relative_intensity": null, "raman_active": true, "kinetic_energy": "P 56%, K 44%"}, {"frequency_cm-1": 91, "symmetry": "B1g", "relative_intensity": null, "raman_active": true, "kinetic_energy": "K 90%"}, {"frequency_cm-1": 96, "symmetry": "B2g", "relative_intensity": null, "raman_active": true, "kinetic_energy": "P 54%, K 46%"}, {"frequency_cm-1": 98, "symmetry": "B2g", "relative_intensity": null, "raman_active": true, "kinetic_energy": "K 84%, P 16%"}, {"frequency_cm-1": 99, "symmetry": "Ag", "relative_intensity": null, "raman_active": true, "kinetic_energy": "K 94%"}, {"frequency_cm-1": 99, "symmetry": "B3u (∥ a)", "relative_intensity": 2, "raman_active": false, "kinetic_energy": "P 51%, K 49%"}, {"frequency_cm-1": 101, "symmetry": "B3g", "relative_intensity": null, "raman_active": true, "kinetic_energy": "K 96%"}, {"frequency_cm-1": 103, "symmetry": "B2u (∥ b)", "relative_intensity": 15, "raman_active": false, "kinetic_energy": "K 82%, P 18%"}, {"frequency_cm-1": 107, "symmetry": "B2g", "relative_intensity": null, "raman_active": true, "kinetic_energy": "K 79%, P 21%"}, {"frequency_cm-1": 109, "symmetry": "B3g", "relative_intensity": null, "raman_active": true, "kinetic_energy": "K 65%, P 35%"}, {"frequency_cm-1": 110, "symmetry": "Au", "relative_intensity": null, "raman_active": false, "kinetic_energy": "K 95%"}, {"frequency_cm-1": 110, "symmetry": "B1u (∥ c)", "relative_intensity": 11, "raman_active": false, "kinetic_energy": "K 89%"}, {"frequency_cm-1": 114, "symmetry": "B3u (∥ a)", "relative_intensity": 32, "raman_active": false, "kinetic_energy": "K 81%, P 19%"}, {"frequency_cm-1": 120, "symmetry": "B1g", "relative_intensity": null, "raman_active": true, "kinetic_energy": "P 55%, K 45%"}, {"frequency_cm-1": 123, "symmetry": "B3g", "relative_intensity": null, "raman_active": true, "kinetic_energy": "K 93%"}, {"frequency_cm-1": 128, "symmetry": "B2g", "relative_intensity": null, "raman_active": true, "kinetic_energy": "K 91%"}, {"frequency_cm-1": 134, "symmetry": "B3u (∥ a)", "relative_intensity": 70, "raman_active": false, "kinetic_energy": "K 71%, P 29%"}, {"frequency_cm-1": 135, "symmetry": "Ag", "relative_intensity": null, "raman_active": true, "kinetic_energy": "K 85%"}, {"frequency_cm-1": 142, "symmetry": "B2u (∥ b)", "relative_intensity": 69, "raman_active": false, "kinetic_energy": "K 69%, P 31%"}, {"frequency_cm-1": 142, "symmetry": "B3u (∥ a)", "relative_intensity": 0, "raman_active": false, "kinetic_energy": "P 50%, K 50%"}, {"frequency_cm-1": 152, "symmetry": "B2u (∥ b)", "relative_intensity": 0, "raman_active": false, "kinetic_energy": "P 52%, K 48%"}, {"frequency_cm-1": 156, "symmetry": "B2g", "relative_intensity": null, "raman_active": true, "kinetic_energy": "K 59%, P 41%"}, {"frequency_cm-1": 156, "symmetry": "B1g", "relative_intensity": null, "raman_active": true, "kinetic_energy": "P 51%, K 49%"}, {"frequency_cm-1": 169, "symmetry": "Au", "relative_intensity": null, "raman_active": false, "kinetic_energy": "K 98%"}, {"frequency_cm-1": 169, "symmetry": "B3g", "relative_intensity": null, "raman_active": true, "kinetic_energy": "K 55%, P 45%"}, {"frequency_cm-1": 172, "symmetry": "B1u (∥ c)", "relative_intensity": 100, "raman_active": false, "kinetic_energy": "P 52%, K 48%"}, {"frequency_cm-1": 173, "symmetry": "Au", "relative_intensity": null, "raman_active": false, "kinetic_energy": "P 97%", "motion": "bends P₆ groups"}, {"frequency_cm-1": 174, "symmetry": "B1g", "relative_intensity": null, "raman_active": true, "kinetic_energy": "P 88%", "motion": "bends P₆ groups"}, {"frequency_cm-1": 177, "symmetry": "Ag", "relative_intensity": null, "raman_active": true, "kinetic_energy": "P 86%", "motion": "bends P₆ groups"}, {"frequency_cm-1": 178, "symmetry": "B1u (∥ c)", "relative_intensity": 7, "raman_active": false, "kinetic_energy": "P 93%", "motion": "bends P₆ groups"}, {"frequency_cm-1": 206, "symmetry": "B1g", "relative_intensity": null, "raman_active": true, "kinetic_energy": "P 96%", "motion": "bends P₆ groups"}, {"frequency_cm-1": 206, "symmetry": "Au", "relative_intensity": null, "raman_active": false, "kinetic_energy": "P 97%", "motion": "bends P₆ groups"}, {"frequency_cm-1": 209, "symmetry": "B1u (∥ c)", "relative_intensity": 5, "raman_active": false, "kinetic_energy": "P 90%", "motion": "bends P₆ groups"}, {"frequency_cm-1": 210, "symmetry": "Ag", "relative_intensity": null, "raman_active": true, "kinetic_energy": "P 94%", "motion": "bends P₆ groups"}, {"frequency_cm-1": 354, "symmetry": "Au", "relative_intensity": null, "raman_active": false, "kinetic_energy": "P 99%", "motion": "stretches P–P symmetrically"}, {"frequency_cm-1": 356, "symmetry": "Ag", "relative_intensity": null, "raman_active": true, "kinetic_energy": "P 99%", "motion": "stretches P–P symmetrically"}, {"frequency_cm-1": 370, "symmetry": "B2u (∥ b)", "relative_intensity": 0, "raman_active": false, "kinetic_energy": "P 100%", "motion": "bends P₆ groups"}, {"frequency_cm-1": 371, "symmetry": "B2g", "relative_intensity": null, "raman_active": true, "kinetic_energy": "P 99%", "motion": "bends P₆ groups"}, {"frequency_cm-1": 385, "symmetry": "B2u (∥ b)", "relative_intensity": 57, "raman_active": false, "kinetic_energy": "P 100%", "motion": "stretches P–P"}, {"frequency_cm-1": 388, "symmetry": "B3u (∥ a)", "relative_intensity": 43, "raman_active": false, "kinetic_energy": "P 100%", "motion": "stretches P–P"}, {"frequency_cm-1": 389, "symmetry": "B3g", "relative_intensity": null, "raman_active": true, "kinetic_energy": "P 100%", "motion": "stretches P–P"}, {"frequency_cm-1": 390, "symmetry": "B2g", "relative_intensity": null, "raman_active": true, "kinetic_energy": "P 100%", "motion": "stretches P–P"}, {"frequency_cm-1": 505, "symmetry": "B3u (∥ a)", "relative_intensity": 0, "raman_active": false, "kinetic_energy": "P 100%", "motion": "stretches P–P antisymmetrically"}, {"frequency_cm-1": 506, "symmetry": "B3g", "relative_intensity": null, "raman_active": true, "kinetic_energy": "P 100%", "motion": "stretches P–P antisymmetrically"}, {"frequency_cm-1": 515, "symmetry": "Ag", "relative_intensity": null, "raman_active": true, "kinetic_energy": "P 100%", "motion": "stretches P–P"}, {"frequency_cm-1": 516, "symmetry": "Au", "relative_intensity": null, "raman_active": false, "kinetic_energy": "P 100%", "motion": "stretches P–P"}, {"frequency_cm-1": 517, "symmetry": "B1u (∥ c)", "relative_intensity": 0, "raman_active": false, "kinetic_energy": "P 100%", "motion": "stretches P–P"}, {"frequency_cm-1": 517, "symmetry": "B1g", "relative_intensity": null, "raman_active": true, "kinetic_energy": "P 100%", "motion": "stretches P–P"}]}, "structure": {"origin_choice": 2, "cell": {"a": 8.242, "b": 14.646, "c": 18.573}, "sites": [["K", "16g", 0.125, 0.125, 0.2508], ["K", "16g", 0.125, 0.125, 0.4891], ["P", "16f", 0.125, 0.4782, 0.125], ["P", "32h", 0.1021, 0.3014, 0.8769]], "relaxed_in": "r²SCAN+rVV10", "starting_structure": "a calculated one from the Materials Project"}, "ground_state": {"method": "r²SCAN+rVV10", "program": "dft", "energy_above_hull_meV_per_atom": 0, "magnetic_order": "none"}, "notes_on_the_results": {"notes": ["The Born charges, as means over directions and each element's atoms, are 1.13 for K and −0.76 for P. A line's dipole needn't follow from the mean Born charges, since their principal values run from 0.35 to 1.76 for K and from −1.59 to 0.12 for P."]}, "run_times": {"this_property": ["r²SCAN+rVV10 finite-difference Γ-point phonons with their ground state (20 atoms, 45 k-points): 2.4 min on 16 vCPUs (Intel Xeon).", "r²SCAN DFPT permittivity and Born charges with their ground state (20 atoms, 45 k-points, further k-points of its own for the field's response): 31 s on 16 vCPUs (Intel Xeon).", "Together these used 47 vCPU-minutes."]}}